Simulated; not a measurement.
{"formula": "LiTcF6", "space_group": "Fm-3m", "property": "relaxed structure and formation energy", "method": {"name": "r²SCAN", "program": "dft", "known_error": "On oxides and halides in our tests, it missed measured formation enthalpies by 0.07 eV per atom and volumes by 1% on average. Its competing phases and elements may have used any of our builds. Put on one zero, their energies agreed within 0.13 meV per atom in nine of ten, but about one magnetic run in fifty ended in another state."}, "notes": ["A learned potential took the relaxation's first steps, and DFT finished it. No distortion of lower symmetry was looked for, except any that an order of spins or orbitals brings, so the crystal may be unstable against one.", "The hull is built from a list of measured and predicted phases of these elements, in the same method. Most of those were relaxed by a learned potential and then loosely by DFT, which in a few left the potential's cell as it was.", "In our tests the cohesive energies of 22 transition metals missed by 0.4 eV per atom on average, and a compound carries its elements' errors in proportion.", "The density takes Tc's mass number as 98.", "The formation energy is relative to bcc Li, hcp Tc and F₂ molecules.", "Technetium has no stable isotope, so this crystal is radioactive.", "r²SCAN can choose the wrong magnetic order, or give one to a crystal that really has none."], "caution": "Some of these results are doubtful; see the notes after them.", "values": {"formation_energy_eV_per_atom": -2.553, "energy_above_hull_meV_per_atom": 14, "cohesive_energy_eV_per_atom": 4.19, "band_gap_eV": 0.08, "gap_is_direct": false, "least_direct_gap_eV": 0.38, "density_g_per_cm3": 3.12, "volume_Å3_per_atom": 14.57, "magnetic_order": "ferromagnetic", "kind_of_order_is_decided_in_this_method": false, "net_moment_μB_per_formula_unit": 2.0, "dimensions_of_bonding": 3, "is_polar": false, "nearest_neighbours_Å": {"Tc–F": 1.87, "Li–F": 2.0}, "neighbours": {"Li": "6 F at 2.00 Å [LiF₆ octahedron]", "Tc": "6 F at 1.87 Å [TcF₆ octahedron]", "F": "1 Tc at 1.87 Å and 1 Li at 2.00 Å"}, "shortest_distances_of_other_pairs_Å": {"Li–Tc": 3.88}, "lowest_mixture_of_other_formulas": [{"formula": "Li2TcF6", "space_group": "P4_2/mnm", "share_of_atoms": 0.562, "formation_energy_eV_per_atom": -2.84, "structure_is_by_analogy": true}, {"formula": "TcF6", "space_group": "Pnma", "share_of_atoms": 0.438, "formation_energy_eV_per_atom": -2.158, "structure_is_from": "the Materials Project"}], "energy_above_that_mixture_meV_per_atom": -11}, "structure": {"cell": {"a": 7.755}, "sites": [["Li", "4a", 0, 0, 0], ["Tc", "4b", 0.5, 0.5, 0.5], ["F", "24e", 0.2585, 0, 0]], "relaxed_in": "r²SCAN", "before_relaxation": {"source": "a calculated one from the Open Quantum Materials Database", "space_group": "Fm-3m", "cell": {"a": 7.524}, "sites": [["Li", "4a", 0, 0, 0], ["Tc", "4b", 0.5, 0.5, 0.5], ["F", "24e", 0.2502, 0, 0]]}}, "notes_on_the_results": {"notes": ["Through its 6 F, Li shares corners with 6 Tc. Through its 6 F, Tc shares corners with 6 Li.", "The crystal lies 14 meV per atom above another structure of this formula, one built by analogy with a form of LiRuF₆, in space group R-3. That structure has a formation energy of −2.566 eV per atom and 12.6 Å³ per atom, and is listed with 8 atoms in its primitive cell. On its own mesh of k-points, that structure's gap is 0.3 eV in r²SCAN (a full calculation may find another magnetic order, and a gap that differs by about 1 eV).", "The magnetic order is undecided, since the lowest states are too close to rank with confidence.", "A distortion to a lower symmetry strains the crystal by up to 1.0% and shifts atoms by up to 0.01 Å, which is averaged out in the structure that is given.", "The band gap is indirect, from X to Γ. Both edges of the gap belong to the majority spin. The least direct gap within one spin lies at a point near k = (0.76, 0.29, 0.29). Here k is in the reciprocal axes of the conventional cell.", "Without a U, the gap in r²SCAN of a compound with moments on an open d shell can be several times too narrow."]}, "run_times": {"relaxation_and_ground_state": ["The learned potential PET-MAD, first guess at the structure, which DFT may not use (8 atoms): 10 s on 4 vCPUs (AMD EPYC).", "r²SCAN single point, 14 runs: from 6 s (8 atoms, 6×6×6 k-mesh, light settings) to 17 s (16 atoms, 98 k-points, spin-polarised, light settings) on 4 vCPUs (Intel Xeon), summing to 2.5 min.", "r²SCAN single point, 5 runs (16 atoms, spin-polarised): from 7 s (108 k-points, light settings) to 26 s (192 k-points) on 16 vCPUs (Intel Xeon), summing to 72 s.", "r²SCAN relaxation (8 atoms, 7×7×7 k-mesh, spin-polarised, 5 steps): 15 s on 4 vCPUs (Intel Xeon).", "r²SCAN relaxation, 4 runs (spin-polarised): from 10 s (8 atoms, 7×7×7 k-mesh, 6 steps) to 13 s (16 atoms, 108 k-points, 5 steps) on 16 vCPUs (Intel Xeon), summing to 45 s.", "r²SCAN single point with band energies, 2 runs (8 atoms, 9×9×9 k-mesh, spin-polarised): 11 s (bands at 19 k-points) and 13 s (bands at 190 k-points) on 16 vCPUs (Intel Xeon).", "Together these used 49 vCPU-minutes."]}}